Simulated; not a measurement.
{"step": "SiHF2* → SiF2* + H*", "face": "Ir(100)", "about": "Part of a network of reactions for the thermal atomic layer deposition of Ir on itself. The slab was cut from the crystal at rev-vdW-DF2's lattice (a = 3.859 Å), and is 7.7 Å thick, with its lowest 60% of atoms held. In rev-vdW-DF2 its surface energy is 22% above that of the lowest face that was tried, (111). In rev-vdW-DF2's tests of this slab with Cl, CO and an adatom, a finer k-mesh than the energies' moved an energy of adsorption by up to 0.009 eV (0.5%), a wider cell (where the site was the same) by 0.02 eV (0.9%), and more held layers by 0.06 eV (3.3%), where the percentages are of those energies' mean size. This face is as it was cut. A real clean Ir(100) takes on a denser, nearly hexagonal top layer, which many adsorbates undo, and which wasn't calculated.", "method": "Plane-wave PAW DFT in our DFT code. rev-vdW-DF2 made the structures and vibrations, from starts that learned potentials proposed, and r²SCAN+rVV10, optB88-vdW and RPBE are single points on those structures. optB88-vdW is close kin to rev-vdW-DF2, so their agreement shows little, and RPBE has no dispersion, so it binds large fragments too weakly. A star marks what is adsorbed. Each fragment is alone in its cell on a clean face, where a film that grows is crowded and rough. Energies are electronic, with no zero-point energy unless they say so. The slab is Ir80, with its lowest 48 atoms held, in a cell of 1.19 nm² by 25 Å, with a dipole correction. Its k-mesh is 2×2 shifted for structures and 3×3 shifted for energies, which are extrapolated from a Gaussian smearing of 0.2 eV. Each energy had a search for lower electronic states. rev-vdW-DF2's also tested for a magnet, and the other methods have spin only where it found one. Wavenumbers are with the slab held still, so by the reduced mass the stretch of a bond to one of its atoms is too low, by up to about half where that atom is much the lighter. Reactants and products are each at their lowest found, and apart, from runs that aren't among those timed here. Atoms count as bonded within 1.22 times the sum of their covalent radii plus 0.1 Å, and hollows of different stacking aren't told apart.", "search": "The learned potential PET-MAD began 18 scans and 40 guesses with the bonds half made, and refined the lowest, which it also tried at 24 other places. Another learned potential climbed from 32 copies of the lowest tops. DFT tried 3 of the lowest paths, and a lower one may exist. Moves between sites and conformers are taken to be faster than the step. One calculator jumped between all these structures, which is the likely cause of any warning on its trajectory's energy.", "known_errors": ["Against 15 barriers of small molecules on Ru, Rh, Ir and NiAl, derived from measurements (three are those of functionals that match molecular beams, one of them RPBE), the mean absolute error was 0.41 eV (46% of the mean size) in rev-vdW-DF2, 0.50 (55%) in r²SCAN+rVV10, 0.35 (39%) in optB88-vdW and 0.16 (18%) in RPBE. On average rev-vdW-DF2 put the 7 from the gas 0.56 eV (77%) too low, the 5 splittings on the surface 0.29 eV (31%) too low and the 3 recombinations 0.28 eV (22%) too high. In rev-vdW-DF2, 29 differences between them of over 0.2 eV (0.87 on average) were 58% off, and 86% had the right sign. So rev-vdW-DF2 missed our pass mark (0.2 eV and 25%, with differences under 50% off and 85% right in sign). RPBE met it. Trends between faces are barely tested. No measured case had a halogen, a precursor or a large ligand, or was on Mo or a silicide.", "A random 162 steps were searched again on PET-MAD alone, about three times as hard and from another seed. In rev-vdW-DF2 its top was over 0.1 eV lower (about 14% of a typical barrier) in 24, and that much higher in 11. Only 10 of the lower ones were converged saddles that lead to the products, and those were at most 0.5 eV lower.", "As a test of the program alone, VASP made r²SCAN+rVV10 single points on the same structures for 1099 steps of smaller fragments without spin. Its barriers differed from our DFT code's by a mean 0.004 eV (0.6% of their mean size), and by at most 0.03."], "outcome": "The top is a saddle that was converged on DFT's forces, with a negative curvature along its mode. DFT relaxations from its two sides gave the structures before and after it. Those could stop at 0.05 eV/Å, so either may be a shelf and no true minimum. The saddle's mode hardly changes the reacting Si–H distance, so it's mainly another motion, such as a turn, a slide or an approach to the slab.", "top_above_the_reactants_eV": {"rev-vdW-DF2": 0.01, "r²SCAN+rVV10": 0.02, "optB88-vdW": 0.02, "RPBE": 0.01, "range": "0.01 eV, of values near zero (0.01 eV without RPBE)"}, "reaction_energy_eV": {"rev-vdW-DF2": -1.27, "r²SCAN+rVV10": -1.44, "optB88-vdW": -1.16, "RPBE": -1.18, "range": "0.28 eV, 22% of their mean size (0.28 eV without RPBE)", "signs": "agree"}, "rates": {"about": "By transition-state theory, at kT/h over the highest in free energy of the top and the two sides, with no tunnelling, diffusion or count of equivalent paths. Where two fragments meet, a constant is per site, and is to be multiplied by both coverages. The adsorbate's atoms vibrate harmonically on a rigid slab, with imaginary modes and those under 50 cm⁻¹ raised to that, which understates the entropy of what is loosely bound.", "°C": [200, 300, 400], "forward": {"rev-vdW-DF2_zero_point_change_to_the_top_eV": -0.01, "rev-vdW-DF2_prefactor_over_the_top_at_300_°C_per_s": "1.5e+12", "log10_rate_constant_per_s": {"rev-vdW-DF2": [12.1, 12.1, 12.2], "r²SCAN+rVV10": [12.1, 12.1, 12.1], "optB88-vdW": [12.0, 12.1, 12.1], "RPBE": [12.2, 12.2, 12.2], "range": [0.2, 0.1, 0.1], "range_without_RPBE": [0.1, 0.0, 0.1]}}, "backward": {"rev-vdW-DF2_zero_point_change_to_the_top_eV": 0.04, "rev-vdW-DF2_prefactor_over_the_top_at_300_°C_per_s": "5.5e+12", "log10_rate_constant_per_s": {"rev-vdW-DF2": [-1.4, 1.1, 2.8], "r²SCAN+rVV10": [-3.2, -0.4, 1.5], "optB88-vdW": [-0.3, 2.0, 3.6], "RPBE": [-0.3, 1.9, 3.5], "range": [2.9, 2.4, 2.1], "range_without_RPBE": [2.9, 2.4, 2.1]}}}, "in_rev-vdW-DF2": {"apart": {"SiHF2*": "Si to 1 Ir", "SiF2*": "Si to 2 Ir", "H*": "H to 2 Ir"}, "along_the_path": {"before": {"eV_against_the_top_on_the_structures_mesh": -0.01, "parting_Si2–H3_Å": 1.49, "bonded": "Si to 1 Ir"}, "top": {"eV_against_the_top_on_the_structures_mesh": 0.0, "parting_Si2–H3_Å": 1.5, "bonded": "Si to 1 Ir"}, "after": {"eV_against_the_top_on_the_structures_mesh": -1.32, "parting_Si2–H3_Å": 2.91, "bonded": "Si to 2 Ir; H to 2 Ir"}}, "at_the_top": {"bonds_to_the_slab_Å": {"Si2–Ir(s)": [2.35]}, "own_bonds_Å": {"F1–Si2": 1.61, "Si2–H3": 1.5, "Si2–F4": 1.61}, "bader_charge_e": 0.4, "bader_charges_e": {"F1": -0.86, "Si2": 2.74, "H3": -0.63, "F4": -0.85}, "work_function_eV": {"clean": 5.81, "with_it": 6.13}, "d_band_centre_of_the_bonded_atoms_when_clean_eV": -2.02, "largest_move_of_a_slab_atom_Å": 0.03, "wavenumbers_cm-1": "27i 22 38 152 165 293 325 749 769 793 858 2076", "structure_Å": "F1 0.00 0.00 3.01; Si2 1.40 -0.45 2.36; H3 1.61 -1.87 2.77; F4 2.52 0.41 3.14; Ir(s) 1.45 -0.08 0.03"}}, "run_times": ["a search for a fragment's poses with the learned potential PET-MAD (84 atoms): 629 s on 16 vCPUs (AMD EPYC).", "a search for a step's saddles with the learned potential PET-MAD (84 atoms): 1,303 s on 16 vCPUs (Intel Xeon).", "rev-vdW-DF2 search for a saddle and its ends in our DFT code, with the learned potential PET-MAD choosing the steps, 2 runs (84 atoms): 588 to 1,710 s each on 16 vCPUs (AMD EPYC, Intel Xeon).", "rev-vdW-DF2 relaxation of a slab in our DFT code (80 atoms): 58 s on 16 vCPUs (Intel Xeon).", "rev-vdW-DF2 single point on a slab in our DFT code, with a search for lower electronic states, 3 runs (80 to 84 atoms): 29 to 641 s each on 16 vCPUs (AMD EPYC).", "r²SCAN+rVV10 single point on a slab in our DFT code, with a search for lower electronic states, 2 runs (80 to 84 atoms): 193 to 296 s each on 16 vCPUs (AMD EPYC).", "optB88-vdW single point on a slab in our DFT code, with a search for lower electronic states, 2 runs (80 to 84 atoms): 49 to 65 s each on 16 vCPUs (AMD EPYC).", "RPBE single point on a slab in our DFT code, with a search for lower electronic states, 2 runs (80 to 84 atoms): 56 s each on 16 vCPUs (AMD EPYC).", "searches for saddles and their ends with a learned potential, and not DFT (84 atoms): 19 s on one shared H100.", "rev-vdW-DF2 force constants of an adsorbate by finite differences in our DFT code (84 atoms): 567 s on 16 vCPUs (Intel Xeon)."]}